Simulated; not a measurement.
{"formula": "Nb12MoO33", "space_group": "P1", "property": "band gap under pressure", "method": {"name": "r²SCAN, from cells of slightly less and more volume with the shape and atoms relaxed, at 0 K", "program": "dft", "known_error": "In our tests of r²SCAN on nine mostly stiff crystals without moments, the gap's dE/d ln V was on average 1.0 eV from the measured one and its dE/dP 7 meV per GPa, though a soft crystal's error per GPa can be many times that."}, "notes": ["The remaining notes are on the crystal's structure and ground state.", "The gap in r²SCAN is typically 20 to 30% too narrow, by our tests."], "structure": {"cell": {"a": 3.822, "b": 11.373, "c": 15.068, "alpha": 83.55, "beta": 82.77, "gamma": 80.34}, "sites": [["Nb", "1a", 0, 0, 0], ["Nb", "1a", 0.0145, 0.2375, 0.6678], ["Nb", "1a", 0.0901, 0.4723, 0.3324], ["Nb", "1a", 0.1669, 0.9077, 0.7603], ["Nb", "1a", 0.2147, 0.1429, 0.4242], ["Nb", "1a", 0.3398, 0.8138, 0.5188], ["Nb", "1a", 0.6001, 0.7538, 0.0548], ["Nb", "1a", 0.7091, 0.4247, 0.1494], ["Nb", "1a", 0.7624, 0.66, 0.8134], ["Nb", "1a", 0.8244, 0.0953, 0.2413], ["Nb", "1a", 0.9137, 0.3302, 0.9059], ["Nb", "1a", 0.9329, 0.5676, 0.5737], ["Mo", "1a", 0.2133, 0.7838, 0.2868], ["O", "1a", 0.0124, 0.5293, 0.4425], ["O", "1a", 0.0357, 0.6541, 0.2727], ["O", "1a", 0.0713, 0.8041, 0.0556], ["O", "1a", 0.0872, 0.9426, 0.883], ["O", "1a", 0.1118, 0.063, 0.7119], ["O", "1a", 0.1369, 0.1846, 0.5365], ["O", "1a", 0.1607, 0.3093, 0.3679], ["O", "1a", 0.186, 0.4379, 0.1839], ["O", "1a", 0.2427, 0.7079, 0.8065], ["O", "1a", 0.2588, 0.8481, 0.6356], ["O", "1a", 0.2863, 0.9663, 0.4627], ["O", "1a", 0.3126, 0.0914, 0.2777], ["O", "1a", 0.3799, 0.3329, 0.918], ["O", "1a", 0.417, 0.6125, 0.5575], ["O", "1a", 0.4318, 0.7525, 0.3849], ["O", "1a", 0.4981, 0.8151, 0.1888], ["O", "1a", 0.5147, 0.9551, 0.0162], ["O", "1a", 0.5484, 0.2347, 0.6557], ["O", "1a", 0.6109, 0.4762, 0.2959], ["O", "1a", 0.6429, 0.6013, 0.1109], ["O", "1a", 0.6713, 0.7195, 0.938], ["O", "1a", 0.6868, 0.8597, 0.7672], ["O", "1a", 0.7386, 0.1297, 0.3897], ["O", "1a", 0.7663, 0.2583, 0.2058], ["O", "1a", 0.7888, 0.383, 0.0371], ["O", "1a", 0.8172, 0.5047, 0.8618], ["O", "1a", 0.8427, 0.625, 0.6906], ["O", "1a", 0.8617, 0.7635, 0.518], ["O", "1a", 0.8921, 0.9135, 0.3009], ["O", "1a", 0.9134, 0.0383, 0.1312], ["O", "1a", 0.9413, 0.1583, 0.9605], ["O", "1a", 0.9638, 0.2838, 0.7869], ["O", "1a", 0.9897, 0.4093, 0.6131]], "relaxed_in": "r²SCAN", "starting_structure": "a guess, made by putting other elements into another crystal's structure, and relaxing or resizing it with learned potentials"}, "values": {"gap_slope_with_pressure_meV_per_GPa": 10.3, "gap_slope_with_log_volume_eV": -1.75, "least_direct_gap_slope_with_log_volume_eV": -1.72, "hydrostatic_bulk_modulus_GPa": 170}, "ground_state": {"method": "r²SCAN", "program": "dft", "energy_above_hull_meV_per_atom": 0, "band_gap_eV": 2.49, "magnetic_order": "none"}, "notes_on_the_results": {"notes": ["With 2% less and more volume (steps of 0.02 in ln V), and the shape and atoms relaxed, the pressure changes by +3.53 and −3.25 GPa, which is a bulk modulus of 170 GPa. Each 1% of volume changes a by 0.28%, b by 0.35% and c by 0.36%, and the angles too.", "The r²SCAN gap changes by +32 meV when squeezed and by −38 meV when stretched, so dE/d ln V is −1.75 eV and dE/dP is 10.3 meV per GPa.", "The least direct gap changes by +35 meV when squeezed and by −34 meV when stretched, so its dE/d ln V is −1.72 eV and its dE/dP is 10.2 meV per GPa."]}, "run_times": {"this_property": ["r²SCAN relaxation in a fixed cell, 9 runs (46 atoms, 72 k-points): from 78 s (1 step) to 6.5 min (13 steps) on 16 vCPUs (AMD EPYC), summing to 42 min.", "r²SCAN single point with band energies, 3 runs (46 atoms, 16 k-points, bands at 33 k-points): 33 to 37 s each on 16 vCPUs (AMD EPYC), summing to 1.8 min.", "Together these used 12 vCPU-hours."]}}